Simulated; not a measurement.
{"formula": "CaVSi2O7", "space_group": "C2", "property": "relaxed structure and formation energy", "method": {"name": "r²SCAN+U (U = 1 eV on V)", "program": "dft", "known_error": "On oxides and halides with a U in our tests, it missed measured formation enthalpies by 0.03 eV per atom and volumes by 1% on average. Its competing phases and elements may have used one too. Put on one zero, their energies agreed within 0.13 meV per atom in nine of ten, but about one magnetic run in fifty ended in another state."}, "notes": ["A learned potential took the relaxation's first steps, and DFT finished it. No distortion of lower symmetry was looked for, except any that an order of spins or orbitals brings, so the crystal may be unstable against one.", "The hull is built from a list of measured and predicted phases of these elements, in the same method. Most of those were relaxed by a learned potential and then loosely by DFT, which in a few left the potential's cell as it was.", "The energies of the metals with a U, and of O₂, F₂ and Cl₂, each have a shift that is fitted to measured formation enthalpies.", "A label such as O1 counts that element's sites, in the structure's order.", "The formation energy is relative to fcc Ca, V's fitted energy, diamond Si and O₂'s fitted energy.", "Our list of phases has no other structure of this formula, so none was compared.", "In our tests on six oxides and oxyhalides of Ti or V with one d electron, the gap in r²SCAN with a U was 0.1 to 0.7 eV too narrow in three, but about 0.8 too wide in the three whose measured gaps are only 0.1 to 0.2 eV.", "r²SCAN+U can choose the wrong magnetic order, or give one to a crystal that really has none.", "A U can give moments to a compound with one d electron that really has none, as it does the metal SrVO₃, and VO₂, whose ions really pair."], "caution": "Some of these results are doubtful; see the notes after them.", "structure": {"cell": {"a": 6.645, "b": 8.261, "c": 4.558, "beta": 99.53}, "sites": [["Ca", "2a", 0, 0, 0], ["V", "2a", 0, 0.6038, 0], ["Si", "4c", 0.2161, 0.2763, 0.4245], ["O", "2b", 0, 0.1993, 0.5], ["O", "4c", 0.1256, 0.7858, 0.27], ["O", "4c", 0.1749, 0.4428, 0.2384], ["O", "4c", 0.2124, 0.6341, 0.7904]], "relaxed_in": "r²SCAN+U (U = 1 eV on V)", "before_relaxation": {"source": "a calculated one from the Alexandria database", "space_group": "C2", "cell": {"a": 6.716, "b": 8.401, "c": 4.616, "beta": 99.96}, "sites": [["Ca", "2a", 0, 0, 0], ["V", "2a", 0, 0.6076, 0], ["Si", "4c", 0.2154, 0.2795, 0.4221], ["O", "2b", 0, 0.2052, 0.5], ["O", "4c", 0.1243, 0.7878, 0.2719], ["O", "4c", 0.1767, 0.4458, 0.2388], ["O", "4c", 0.2164, 0.6374, 0.7927]]}}, "values": {"formation_energy_eV_per_atom": -3.017, "energy_above_hull_meV_per_atom": 56, "band_gap_eV": 1.42, "gap_is_direct": false, "least_direct_gap_eV": 1.6, "density_g_per_cm3": 3.49, "volume_Å3_per_atom": 11.22, "magnetic_order": "ferromagnetic", "kind_of_order_is_decided_in_this_method": true, "net_moment_μB_per_formula_unit": 1.0, "dimensions_of_bonding": 3, "is_polar": true, "nearest_neighbours_Å": {"Si–O": 1.6, "V–O": 1.85, "Ca–O": 2.24}, "neighbours": {"Ca": "8 O (4 at 2.24 to 2.28 and 4 at 2.62 to 2.81 Å)", "V": "6 O (2 at 1.85, 2 at 1.97 and 2 at 2.03 Å) [VO₆ octahedron, uneven bonds, angles 82 to 104°]", "Si": "4 O at 1.60 to 1.66 Å [SiO₄ tetrahedron, angles 101 to 116°]", "O1": "2 Si at 1.66 Å (135° apart) and 2 Ca at 2.81 Å", "O2 and O4": "1 Si at 1.60 to 1.65 Å, 1 V at 1.85 to 2.03 Å and 1 Ca at 2.24 to 2.28 Å", "O3": "1 Si at 1.62 Å, 1 V at 1.97 Å (Si–O–V 154°) and 1 Ca at 2.62 Å"}, "shortest_distances_of_other_pairs_Å": {"Si–Si": 3.06, "Ca–Si": 3.18, "V–Si": 3.25, "Ca–V": 3.27}, "lowest_mixture_of_other_formulas": [{"formula": "CaVSiO5", "space_group": "C2/c", "share_of_atoms": 0.727, "formation_energy_eV_per_atom": -3.056, "structure_is_from": "the Materials Project"}, {"formula": "SiO2", "space_group": "P3_221", "share_of_atoms": 0.273, "formation_energy_eV_per_atom": -3.12, "structure_is_from": "the Materials Project"}], "energy_above_that_mixture_meV_per_atom": 56}, "notes_on_the_results": {"notes": ["Through its 8 O, Ca shares edges with 3 V and 2 Si, and corners with 2 Ca and 6 Si. Through its 6 O, V shares edges with 3 Ca, and corners with 6 Si. Through its 4 O, Si shares an edge with 1 Ca, and corners with 3 Ca, 3 V and 1 Si (Si–O–Si 135°).", "Occupations of the d shells' natural orbitals, out of 1 for each spin, with U = 1 eV on V: V, majority 0.99, 0.34, 0.27, 0.23, 0.22 and minority 0.30, 0.26, 0.18, 0.17, 0.10.", "The electrons with a U may settle in several states, and this is the lowest that a search found in this cell.", "The band gap is indirect, from the zone-boundary point k = (0, 1, 0.5) to the zone-boundary point k = (0, 1, 0). Both edges of the gap belong to the majority spin. The least direct gap within one spin lies at a point near k = (0, 0.61, 0). Here k is in the reciprocal axes of the conventional cell."]}, "run_times": {"relaxation_and_ground_state": ["The learned potential PET-OMat, first guess at the structure, which DFT may not use (11 atoms): 7 s on 4 vCPUs (AMD EPYC).", "r²SCAN+U single point, 11 runs: from 7 s (11 atoms, 48 k-points, light settings) to 21 s (11 atoms, 75 k-points, spin-polarised) on 4 vCPUs (AMD EPYC), summing to 2.6 min.", "r²SCAN+U single point, 7 runs (spin-polarised): from 10 s (22 atoms, 32 k-points, light settings) to 96 s (44 atoms, 96 k-points) on 16 vCPUs (AMD EPYC), summing to 3.5 min.", "r²SCAN+U search for the lowest filling of the orbitals, 2 runs (11 atoms, 24 k-points, spin-polarised, light settings): 8 to 25 s each on 4 vCPUs (AMD EPYC).", "r²SCAN+U relaxation (11 atoms, 75 k-points, spin-polarised, 6 steps): 12 s on 16 vCPUs (AMD EPYC).", "r²SCAN+U single point with band energies, 2 runs (11 atoms, 384 k-points, spin-polarised): 17 s (bands at 29 k-points) and 25 s (bands at 145 k-points) on 16 vCPUs (AMD EPYC).", "Together these used 84 vCPU-minutes."]}}